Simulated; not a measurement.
{"formula": "CuInZrS3", "space_group": "Cmcm", "property": "Bader charges", "method": {"name": "r²SCAN, with Bader's analysis of the density", "program": "our DFT code", "known_error": "In our tests on over 100 crystals, our DFT code's and VASP's mean charges of an element differed by 0.01 e in the median, and by about 0.3 e at most, in perchlorates, where our DFT code's match a calculation with all the electrons."}, "notes": ["A Bader charge is not an oxidation state: in a salt it's usually smaller, and in an alloy it also counts how the atoms share the space.", "Our own script averages the atoms' charges, and gives any maximum of the density on a bond between two like atoms of a non-metal or metalloid to those atoms.", "The remaining notes are on the crystal's structure and ground state.", "r²SCAN puts Cu's and Ag's filled d levels too high, so such a compound's gap is typically 0.6 to 1.1 eV too narrow, and can close."], "values": {"mean_charges_e": {"Cu": 0.45, "In": 0.78, "Zr": 2.13, "S": -1.12}, "mean_basin_volumes_Å3": {"Cu": 12.3, "In": 25.8, "Zr": 12.5, "S": 25.4}}, "structure": {"cell": {"a": 3.707, "b": 13.98, "c": 9.779}, "sites": [["Cu", "4c", 0, 0.4616, 0.25], ["In", "4c", 0, 0.74, 0.25], ["Zr", "4a", 0, 0, 0], ["S", "4c", 0, 0.0631, 0.25], ["S", "8f", 0, 0.3756, 0.0522]], "relaxed_in": "r²SCAN", "starting_structure": "a calculated one from the Alexandria database"}, "ground_state": {"method": "r²SCAN", "program": "our DFT code", "energy_above_hull_meV_per_atom": 25, "magnetic_order": "none"}, "run_times": {"this_property": ["Our DFT code, r²SCAN single point with Bader charges (12 atoms, 160 k-points): 24 s on 4 vCPUs (AMD EPYC)."]}}